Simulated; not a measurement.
{"formula": "NiPt3", "space_group": "Cmmm", "property": "core-level shift in X-ray photoemission", "of": {"line": "Ni 2p", "reference": "NiAl, in space group 221"}, "method": {"name": "r²SCAN without spin–orbit coupling, with a core electron lifted to the Fermi level on one atom in a supercell of 32 atoms, and the valence electrons relaxed (ΔSCF). Our own script subtracts the reference crystal's result", "program": "VASP 6.6.1", "known_error": "Our only tests on magnets were ten lines of Fe, Co, Ni, NiO, Co₃Sn₂S₂, CuBi₂O₄ and VN (to which r²SCAN gives moments), of which divalent Cu's lay 1.5 eV below the measured one, and the others from 0.7 below to 0.4 above, while in ionic oxides without moments most lines were about 1 eV too high."}, "notes": ["A positive shift is a higher binding energy than the reference's. The initial-state part is from the level's depth in the ground state, and the screening part is positive where the hole is screened less well than in the reference. Satellites, vibrations and surfaces are left out.", "The level's depth is from the crystal's own cell, and the screening part from two runs of the supercell with the same settings, with the hole and without. There the hole's atom is a species of its own, and the others may have softer PAW files.", "The reference was calculated at its measured structure.", "The remaining notes are on the crystal's structure and ground state.", "r²SCAN can give a metal moments that are too large, or that the real one lacks, and can choose the wrong order."], "caution": "Some of these results are doubtful; see the notes after them.", "values": {"binding_energy_from_the_fermi_level_eV": 851.55, "binding_energy_shift_eV": -1.25, "initial_state_part_eV": 0.08, "screening_part_eV": -1.32, "counted_from": "the Fermi level", "reference_counted_from": "the Fermi level"}, "structure": {"cell": {"a": 5.435, "b": 7.715, "c": 2.751}, "sites": [["Ni", "2a", 0, 0, 0], ["Pt", "2b", 0.5, 0, 0], ["Pt", "4f", 0.25, 0.25, 0.5]], "relaxed_in": "r²SCAN", "starting_structure": "a calculated one from the Alexandria database"}, "ground_state": {"method": "r²SCAN", "program": "our DFT code", "energy_above_hull_meV_per_atom": 10, "magnetic_order": "ferromagnetic"}, "notes_on_the_results": {"notes": ["The spins were started in the crystal's ferromagnetic order. The reference, NiAl, is calculated with no moments allowed, so any shift includes what the moments themselves do. The calculated moment on Ni, if it is real, would split the line into a multiplet. That is left out, since the level is averaged over both spins, so a spectrum's tallest peak may lie elsewhere. The hole changes its atom's valence moment from 1.2 to 0.0 μB. A real line then has satellites, and this is the energy of its best screened part.", "The remaining notes are on the crystal's structure and ground state.", "Another structure of this formula, one built by analogy with a form of CoPt₃, in space group R-3m, lies 7 meV per atom below the crystal."]}, "run_times": {"this_property": ["VASP, r²SCAN ground state with its core levels, 2 runs: 33 s (2 atoms, 8,788 k-points) and 7.2 min (4 atoms, 3,456 k-points, spin-polarised) on 16 vCPUs.", "VASP, r²SCAN ΔSCF core-level binding energy from a ground state and a core-hole run, 2 runs (32 atoms, 4×4×4 k-mesh): 3.7 min and 88 min (spin-polarised) on 16 vCPUs (AMD EPYC).", "Together these used 26 vCPU-hours.", "Its runs, timed or not, include those on its reference."]}}